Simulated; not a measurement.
{"formula": "Zn2Ti3O8", "space_group": "P4_332", "property": "lattice thermal conductivity", "of": {"temperature_K": 300}, "method": {"name": "the phonons' Boltzmann equation with three-phonon, four-phonon and isotope scattering, and wave-like tunnelling between branches, on forces from r²SCAN", "program": "The DFT code, phono3py 4.13 and FourPhonon 1.3, with our own scripts for the force constants", "known_error": "In our test of r²SCAN near 300 K on 44 crystals that are bonded in three dimensions, it lay typically 13% above single crystals' measured values and 50% above polycrystals', and one in ten was off by a factor of 2."}, "notes": ["The crystal is taken as perfectly ordered, and any mixing of its elements on one kind of site, as in a solid solution, would usually lower the conductivity, and greatly if their masses differ widely.", "The conductivity is a mean over directions, for the perfect lattice as it is at 0 K, whether or not that survives to this temperature.", "The force constants were fitted to the forces in 28 randomly displaced supercells, with Born charges found by perturbation theory with r²SCAN.", "The strongest bonds set the cubic forces' share, which says little of a loosely held atom.", "The carriers' medians are weighted by the heat that each mode carries, and that of the free path needn't be the product of the other two. These medians follow whichever modes still carry the heat, so more scattering can raise them.", "Branches are counted from the lowest at each wavevector.", "The phonons' mesh has 125 wavevectors, and a listed mode's share of the heat is that of all its equivalent wavevectors together. The modes nearest Γ also stand for the longer waves that the mesh misses, so their shares, and those of the lowest frequencies, depend on the mesh.", "Tunnelling between branches is in the conductivity, and is left out of the shares of the heat and of the medians.", "The grains' walls are taken to scatter every phonon.", "An element's sites are numbered in the order in which the structure lists them.", "Wavevectors q are in the reciprocal axes of the conventional cell.", "The remaining notes are on the crystal's structure and ground state.", "In a wide-gap oxide of Ti, V, Nb, Ta, Mo or W, the gap in r²SCAN is typically 0 to 15% below the measured edge of absorption, by our tests."], "caution": "The crystal's structure or ground state is in some doubt; see the notes after the results.", "values": {"conductivity_W_per_m_K": 8.2, "isotopically_pure_conductivity_W_per_m_K": 8.3, "conductivity_in_100_nm_grains_W_per_m_K": 3.6, "frequency_below_which_heat_is_carried_in_100_nm_grains_cm-1": {"50%": 61, "90%": 125}, "percent_of_heat_by_the_lowest_three_branches_in_100_nm_grains": 78, "lattice_thermal_diffusivity_mm2_per_s": 3.0, "isochoric_heat_capacity_MJ_per_m3_K": 2.74, "heat_carriers": {"median_free_path_nm": 140, "median_speed_km_per_s": 3.6, "median_lifetime_ps": 35, "percent_of_heat_capacity_that_carries_half_the_heat": 0.29}, "frequency_below_which_heat_is_carried_cm-1": {"50%": 44, "90%": 83}, "percent_of_heat_by_frequency_cm-1": {"0 to 40": 33, "40 to 60": 36, "60 to 80": 19, "80 to 100": 6, "100 to 120": 2, "over 120": 4}, "percent_of_heat_by_branch": {"1": 34, "2": 37, "3": 20, "4": 2, "5": 1, "6": 0, "7 to 156": 6}, "modes_that_carry_the_most_heat": [{"branch": 2, "at": "q = (1/5, 0, 0)", "equivalent_wavevectors": 6, "frequency_cm-1": 32, "speed_km_per_s": 3.9, "lifetime_ps": 120, "percent_of_heat": 14.2}, {"branch": 1, "at": "q = (1/5, 0, 0)", "equivalent_wavevectors": 6, "frequency_cm-1": 31, "speed_km_per_s": 3.8, "lifetime_ps": 110, "percent_of_heat": 13.8}, {"branch": 2, "at": "q = (1/5, 1/5, 0)", "equivalent_wavevectors": 12, "frequency_cm-1": 44, "speed_km_per_s": 3.6, "lifetime_ps": 62, "percent_of_heat": 11.4}, {"branch": 3, "at": "q = (1/5, 0, 0)", "equivalent_wavevectors": 6, "frequency_cm-1": 50, "speed_km_per_s": 6.0, "lifetime_ps": 35, "percent_of_heat": 10.3}, {"branch": 3, "at": "q = (1/5, 1/5, 0)", "equivalent_wavevectors": 12, "frequency_cm-1": 75, "speed_km_per_s": 5.5, "lifetime_ps": 16, "percent_of_heat": 6.8}, {"branch": 1, "at": "q = (1/5, 1/5, 0)", "equivalent_wavevectors": 12, "frequency_cm-1": 30, "speed_km_per_s": 2.7, "lifetime_ps": 54, "percent_of_heat": 5.4}, {"branch": 1, "at": "q = (2/5, 1/5, 0)", "equivalent_wavevectors": 24, "frequency_cm-1": 54, "speed_km_per_s": 3.4, "lifetime_ps": 21, "percent_of_heat": 5.2}, {"branch": 2, "at": "q = (2/5, 1/5, 0)", "equivalent_wavevectors": 24, "frequency_cm-1": 66, "speed_km_per_s": 2.6, "lifetime_ps": 23, "percent_of_heat": 3.4}], "heat_capacity_weighted_anharmonic_linewidth_percent_of_frequency": 2.6, "cubic_forces_at_classical_thermal_displacements_percent_of_harmonic": 15, "four_phonon_percent_of_heat_carrying_phonons_scattering": 6, "tunnelling_percent_of_conductivity": 7}, "structure": {"cell": {"a": 8.375}, "sites": [["Zn", "8c", 0.2565, 0.2565, 0.2565], ["Ti", "12d", 0.125, 0.3628, 0.8872], ["O", "8c", 0.3916, 0.3916, 0.3916], ["O", "24e", 0.1071, 0.1397, 0.3911]], "relaxed_in": "r²SCAN", "starting_structure": "a calculated one from the Open Quantum Materials Database"}, "ground_state": {"method": "r²SCAN", "program": "dft", "energy_above_hull_meV_per_atom": 0, "magnetic_order": "none"}, "notes_on_the_results": {"notes": ["The conductivity would be 6% higher without four-phonon scattering, and unchanged in the relaxation-time approximation.", "Our own correction for the longest sound waves, which phono3py's mesh samples poorly, gives 24% of the conductivity.", "Tunnelling isn't calculated again for the mean values without four-phonon scattering, with one isotope of each element and in grains, but is held at 0.61 W/(m K).", "By the fitted force constants, the lowest optical mode at Γ is 107 cm⁻¹, with 58% of its kinetic energy on Zn, 27% on Ti and 14% on O; and the lowest mode of the waves that double the cell, at M, is 68 cm⁻¹, with 40% of its kinetic energy on Ti, 32% on Zn and 28% on O (22% on O2).", "A separate calculation of its harmonic spectrum, by frozen waves, found no imaginary mode at its own wavevectors.", "The remaining notes are on the crystal's structure and ground state.", "Learned potentials relaxed some other structures of this formula and put them higher, and DFT didn't calculate them, so one may still be lower."]}, "run_times": {"this_property": ["Drawing of randomly displaced supercells: 4 s on 4 vCPUs (AMD EPYC).", "r²SCAN single point, 32 runs: from 15 s (156 atoms, 2 k-points) to 78 s (260 atoms, 4 k-points) on 16 vCPUs (AMD EPYC), summing to 16 min.", "r²SCAN DFPT permittivity and Born charges with their ground state (52 atoms, 3×3×3 k-mesh, further k-points of its own for the field's response): 40 s on 16 vCPUs (AMD EPYC).", "phono3py and FourPhonon, phonon Boltzmann transport with three-phonon scattering and randomly sampled four-phonon processes, after a fit of force constants to given forces (52 atoms, 125 three-phonon q-points): 4.0 min on 16 vCPUs (AMD EPYC).", "Together these used 5.6 vCPU-hours."]}}